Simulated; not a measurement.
{"formula": "AcH2F6", "space_group": "C2/m", "property": "magnetic ground state among collinear orders", "method": {"name": "r²SCAN", "program": "dft", "known_error": "On insulators without a U in our tests, it told rightly whether a magnet has a net moment or is an antiferromagnet in 124 of 135, missed measured ordered moments by 0.4 μB on average, and gave an order to 9 of 22 that really have none."}, "notes": ["The moments are spins alone, and a site's is that within a sphere whose radius is about 0.4 of its atom's shortest bond.", "A label such as F1 counts that element's sites, in the structure's order.", "The values with spin–orbit coupling rest on a further run, with no atom moved and the spins started along c. All the others leave it out.", "Where the moments lie on non-metals, the gap in r²SCAN can be far narrower than a hybrid functional's."], "caution": "Some of these results are doubtful; see the notes after them.", "structure": {"cell": {"a": 11.387, "b": 4.494, "c": 4.905, "beta": 115.19}, "sites": [["Ac", "2a", 0, 0, 0], ["H", "4i", 0.3201, 0, 0.1827], ["F", "4i", 0.0937, 0, 0.5803], ["F", "4i", 0.2463, 0, 0.2508], ["F", "4i", 0.413, 0, 0.0969]], "relaxed_in": "r²SCAN", "starting_structure": "a calculated one from the Alexandria database"}, "values": {"magnetic_order": "ferromagnetic", "kind_of_order_is_decided_in_this_method": false, "net_moment_μB_per_formula_unit": 1.0, "magnetisation_T": 0.1, "site_moments_μB": {"F1": 0.48}, "with_spin_orbit": {"sizes_of_spin_moments_μB": {"F": {"from": 0.0, "to": 0.48}}, "net_spin_moment_μB_per_formula_unit": 1.0}, "without_it_on_the_same_k_points": {"sizes_of_spin_moments_μB": {"F": {"from": 0.0, "to": 0.48}}, "net_spin_moment_μB_per_formula_unit": 1.0}, "list_of_orders": [{"order": "spins opposed in all of the F1–F1 pairs at 4.49 Å, half at 4.55 Å, half at 4.71 Å and all at 4.90 Å", "energy_meV_per_magnetic_atom": -0.2}, {"order": "spins opposed in half of the F1–F1 pairs at 4.49 Å, 1/4 at 4.55 Å, 3/4 at 4.71 Å and 3/4 at 4.90 Å", "energy_meV_per_magnetic_atom": -0.1}, {"order": "spins opposed in none of the F1–F1 pairs at 4.49 Å, none at 4.55 Å, all at 4.71 Å and half at 4.90 Å", "energy_meV_per_magnetic_atom": -0.1}, {"order": "spins opposed in none of the F1–F1 pairs at 4.49 Å, all at 4.55 Å, none at 4.71 Å and half at 4.90 Å", "energy_meV_per_magnetic_atom": -0.1}, {"order": "parallel spins", "energy_meV_per_magnetic_atom": 0}]}, "ground_state": {"method": "r²SCAN", "program": "dft", "energy_above_hull_meV_per_atom": 88}, "notes_on_the_results": {"notes": ["By their coarse meshes of k-points, the list's energies can be several meV off.", "The lowest orders that were compared lie within 1 meV per magnetic atom of each other, so in this method the crystal would order only below about 10 K, if at all, unless other pairs of spins couple more strongly.", "The magnetic order is undecided, since the lowest states are too close to rank with confidence. One of them has opposed spins and no net moment, and the values are for another.", "No state is clearly lower than this one, of those found from 19 collinear starts. The list's distances and energies, per magnetic atom, are from rougher runs with fewer k-points, on the structure relaxed from parallel spins. With the full k-points, and relaxed only where that promised a gain, the best other state lies 0.2 meV per magnetic atom lower. That is so slight that parallel spins are shown by convention. The gap depends on the order: in r²SCAN and on the same k-points, another state, with opposed spins and no net moment, has a gap that is 0.14 eV wider. The list leaves out further states, from 0.0 up. The atoms that count as magnetic here are 1/3 of the F."]}}